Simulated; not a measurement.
{"formula": "C17H21N", "space_group": "P-1", "property": "refractive index and optical absorption", "method": {"name": "r²SCAN+rVV10 by independent particles, moved to HSE06's gap, without excitons, local fields, phonons or spin–orbit coupling", "program": "dft", "known_error": "In our tests on three crystals of molecules or rare-gas atoms the refractive index was 6 to 9% too high, partly because their relaxed cells are denser than the measured ones."}, "notes": ["Local fields, which are strong in a molecule or a molecular ion, would lower the index most along its bonds, and can halve the birefringence.", "The onsets rest on HSE06's gap, which is too narrow in such crystals, and leave out excitons, which lower a real edge and so take back much of that error, or reverse it. In our two tests, that gap lay 0.3 and 0.4 eV above the measured edge of absorption.", "Coordinates of k are in the reciprocal axes of the conventional cell.", "The remaining notes are on the crystal's structure and ground state.", "In a crystal of molecules, the gap in r²SCAN+rVV10 was typically 35 to 45% narrower than by G₀W₀ in our tests."], "values": {"refractive_index_at_long_wavelengths": 1.7, "electronic_permittivity": 2.9, "refractive_index_at_589_nm": 1.73, "refractive_index_at_589_nm_by_polarisation": {"at 15° from c": 1.62, "at 28° from a": 1.75, "at 34° from b": 1.82}, "birefringence_at_long_wavelengths": 0.176, "birefringence_at_589_nm": 0.2, "abbe_number": 35, "onset_of_direct_absorption_at_1_per_μm_eV": 4.87, "onset_above_band_gap_eV": 0.03, "onset_of_direct_absorption_at_10_per_μm_eV": 5.59, "direct_absorption_at_589_nm_per_μm": 0, "efficiency_of_an_ideal_solar_cell_0.5_μm_thick_by_direct_absorption_percent": 0.0}, "structure": {"cell": {"a": 5.964, "b": 8.592, "c": 13.878, "alpha": 74.02, "beta": 78.48, "gamma": 69.99}, "sites": [["C", "2i", 0.0059, 0.2601, 0.1549], ["C", "2i", 0.0299, 0.2011, 0.8653], ["C", "2i", 0.0281, 0.0875, 0.1776], ["C", "2i", 0.0769, 0.2101, 0.4372], ["C", "2i", 0.0861, 0.7483, 0.2989], ["C", "2i", 0.1307, 0.1528, 0.7622], ["C", "2i", 0.137, 0.2191, 0.5372], ["C", "2i", 0.1736, 0.9662, 0.7781], ["C", "2i", 0.2006, 0.7277, 0.5533], ["C", "2i", 0.2161, 0.6231, 0.8247], ["C", "2i", 0.2254, 0.8064, 0.1191], ["C", "2i", 0.2492, 0.9536, 0.1541], ["C", "2i", 0.2783, 0.6974, 0.4465], ["C", "2i", 0.2956, 0.7752, 0.2221], ["C", "2i", 0.3938, 0.8494, 0.757], ["C", "2i", 0.395, 0.7428, 0.0331], ["C", "2i", 0.4158, 0.6769, 0.781], ["H", "2i", 0.0234, 0.3317, 0.8611], ["H", "2i", 0.099, 0.6111, 0.3169], ["H", "2i", 0.1357, 0.1169, 0.9262], ["H", "2i", 0.1611, 0.3032, 0.1209], ["H", "2i", 0.1567, 0.2886, 0.3732], ["H", "2i", 0.1438, 0.08, 0.4265], ["H", "2i", 0.1609, 0.3441, 0.5309], ["H", "2i", 0.2341, 0.4888, 0.8439], ["H", "2i", 0.2686, 0.8235, 0.5646], ["H", "2i", 0.2694, 0.6118, 0.6096], ["H", "2i", 0.292, 0.1883, 0.7272], ["H", "2i", 0.3005, 0.1204, 0.5621], ["H", "2i", 0.3169, 0.5614, 0.4477], ["H", "2i", 0.3282, 0.8133, 0.9608], ["H", "2i", 0.4075, 0.9926, 0.1201], ["H", "2i", 0.4392, 0.7331, 0.4098], ["H", "2i", 0.4173, 0.6087, 0.0397], ["H", "2i", 0.4121, 0.4156, 0.2342], ["H", "2i", 0.4278, 0.2448, 0.9685], ["H", "2i", 0.4776, 0.7045, 0.2387], ["H", "2i", 0.4514, 0.1068, 0.2766], ["N", "2i", 0.0724, 0.8005, 0.391]], "relaxed_in": "r²SCAN+rVV10", "starting_structure": "a measured one from the Crystallography Open Database"}, "ground_state": {"method": "r²SCAN+rVV10", "program": "dft", "energy_above_hull_meV_per_atom": 132, "magnetic_order": "none"}, "notes_on_the_results": {"notes": ["Every transition is moved up by 1.01 eV, which makes the least direct gap 4.87 eV, as in HSE06. The band gap in HSE06 is 4.84 eV, and without phonons nothing is absorbed between the two.", "The transition across r²SCAN+rVV10's least direct gap, at a point near k = (0.07, −0.07, 0.27), is weak: its Kane energy 2|p|²/m is 0.09 eV, as a mean over polarisations. The first transition at that point whose mean Kane energy is 1 eV or more lies 0.78 eV higher.", "Some polarisation reaches 1 per μm at 4.87 eV, and at 6.05 eV all of them do, a spread of 1.18 eV. The first polarisation lies at 41° from b and the last at 14° from c, 73° apart.", "Up to 12 eV, the mean ε₂, smoothed by 0.1 eV, has peaks of 3.5 at 5.8 eV, 4.3 at 6.2 eV and 1.1 at 7.6 eV."]}, "run_times": {"this_property": ["HSE06 single point with band energies (78 atoms, 12 k-points, bands at 9 k-points): 20 s on 32 vCPUs (AMD EPYC).", "r²SCAN+rVV10 single point with independent-particle optics (78 atoms, 30 k-points, 263 bands, k·p interpolation between the k-points): 76 s on 16 vCPUs (Intel Xeon).", "r²SCAN+rVV10 single point with independent-particle optics (78 atoms, 30 k-points, 1 k-point for the optics, 111 empty bands): 54 s on 16 vCPUs (Intel Xeon).", "Together these used 45 vCPU-minutes."]}}